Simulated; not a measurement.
{"formula": "Pu2Pt2In", "space_group": "P4/mbm", "property": "relaxed structure and formation energy", "method": {"name": "r²SCAN", "program": "dft", "known_error": "On compounds of Pa to Cm in our tests, with or without rVV10, it missed over 50 measured formation enthalpies by 0.07 to 0.08 eV per atom and 147 volumes by 2.2% on average."}, "notes": ["A learned potential took the relaxation's first steps, and DFT finished it. No distortion of lower symmetry was looked for, except any that an order of spins or orbitals brings, so the crystal may be unstable against one.", "The values with spin–orbit coupling rest on a further run, with no atom moved and the spins started along c. All the others leave it out. With Pa to Cm we haven't tested the coupling's effect on the formation energy against measurement, and it can differ much between functionals and between programs.", "The hull is built from a list of measured and predicted phases of these elements, in the same method. Most of those were relaxed by a learned potential and then loosely by DFT, which in a few left the potential's cell as it was.", "In our tests the cohesive energies of 22 transition metals missed by 0.4 eV per atom on average, and a compound carries its elements' errors in proportion.", "In our tests the cohesive energies of Th to Cm missed by up to 1 eV per atom.", "The density takes Pu's mass number as 244.", "The states at the Fermi level are averaged over about 0.1 eV.", "Our list of phases has no other structure of this formula, so none was compared.", "A partly filled 5f shell has several states in r²SCAN, and a calculation can end in one that is up to 0.1 eV per atom above the lowest, with another gap and another ranking of the magnetic orders. In our tests, r²SCAN's volumes for metals with moments on plutonium ran from 6% too small to 10% too large.", "The moments on plutonium are the spins alone, without the orbital moment, which opposes the spin and is usually as large or larger. The real moments on plutonium, and their order, may be quite different, and in many such metals they vanish. With five 5f electrons plutonium's real moment is about 1 μB at most, and with six it is zero, so a larger spin here doesn't mean a larger real moment.", "Plutonium has no stable isotope, so this crystal is radioactive.", "DFT can miss strong correlation in the 5f bands of plutonium, so the real states at the Fermi level may be quite different.", "r²SCAN can give a metal moments that are too large, or that the real one lacks, and can choose the wrong order."], "caution": "Some of these results are doubtful; see the notes after them.", "structure": {"cell": {"a": 7.718, "c": 3.827}, "sites": [["Pu", "4g", 0.1737, 0.6737, 0], ["Pt", "4h", 0.3697, 0.8697, 0.5], ["In", "2b", 0, 0, 0.5]], "relaxed_in": "r²SCAN", "before_relaxation": {"source": "a calculated one from the Materials Project", "space_group": "P4/mbm", "cell": {"a": 7.752, "c": 3.776}, "sites": [["Pu", "4g", 0.173, 0.673, 0], ["Pt", "4h", 0.3698, 0.8698, 0.5], ["In", "2b", 0, 0, 0.5]]}}, "values": {"formation_energy_eV_per_atom": -0.975, "energy_above_hull_meV_per_atom": 1, "cohesive_energy_eV_per_atom": 5.02, "band_gap_eV": 0.0, "states_at_fermi_level_per_eV_per_atom": 1.02, "unenhanced_sommerfeld_coefficient_mJ_per_K2_per_mol_of_atoms": 2.4, "density_g_per_cm3": 14.47, "volume_Å3_per_atom": 22.79, "magnetic_order": "antiferromagnetic", "kind_of_order_is_decided_in_this_method": true, "net_moment_μB_per_formula_unit": 0.0, "formation_energy_with_spin_orbit_eV_per_atom": -0.947, "band_gap_with_spin_orbit_eV": 0.0, "states_at_fermi_level_with_spin_orbit_per_eV_per_atom": 1.67, "dimensions_of_bonding": 3, "is_polar": false, "nearest_neighbours_Å": {"Pt–Pt": 2.84, "Pu–Pt": 2.87, "Pt–In": 3.03}, "neighbours": {"Pu": "6 Pt (2 at 2.87 and 4 at 3.05 Å) and 4 In at 3.44 Å", "Pt": "1 Pt at 2.84 Å, 6 Pu (2 at 2.87 and 4 at 3.05 Å) and 2 In at 3.03 Å", "In": "4 Pt at 3.03 Å and 8 Pu at 3.44 Å"}, "shortest_distances_of_other_pairs_Å": {"Pu–Pu": 3.79, "In–In": 3.83}, "lowest_mixture_of_other_formulas": [{"formula": "PuPtIn", "space_group": "P-62m", "share_of_atoms": 0.6, "formation_energy_eV_per_atom": -0.922, "structure_is_by_analogy": true}, {"formula": "PuPt", "space_group": "Cmcm", "share_of_atoms": 0.4, "formation_energy_eV_per_atom": -1.059, "structure_is_from": "the Materials Project"}], "energy_above_that_mixture_meV_per_atom": 1}, "notes_on_the_results": {"notes": ["The formation energy is relative to distorted δ-Pu (not its usual form, antiferromagnetic in r²SCAN, unlike the real metal), fcc Pt and tetragonal In.", "The relaxed crystal is itself among the listed phases, one from the Materials Project, and the Materials Project or the COD lists a sample in its space group.", "In its magnetic order, a distortion strains the crystal by up to 0.5% and shifts atoms by up to 0.02 Å, which is averaged out in the structure that is given.", "Spin–orbit coupling's change in the states at the Fermi level is so large that it may come from a sharp peak in the density of states, and is then unreliable."]}, "run_times": {"relaxation_and_ground_state": ["r²SCAN single point, 5 runs (10 atoms, spin-polarised): from 40 s (54 k-points) to 4.0 min (192 k-points, light settings) on 4 vCPUs (AMD EPYC), summing to 10 min.", "r²SCAN single point, 10 runs (spin-polarised): from 30 s (20 atoms, 96 k-points, light settings) to 1.8 min (20 atoms, 200 k-points) on 16 vCPUs (AMD EPYC), summing to 11 min.", "r²SCAN relaxation, 2 runs (spin-polarised): 75 s (10 atoms, 160 k-points, 5 steps) and 4.5 min (20 atoms, 5×5×5 k-mesh, 6 steps) on 16 vCPUs (AMD EPYC).", "r²SCAN single point with band energies (20 atoms, 200 k-points, bands at 91 k-points, spin-polarised): 3.1 min on 16 vCPUs (AMD EPYC).", "r²SCAN single point with density of states (20 atoms, 54 k-points, 432-point k-mesh for the density of states, spin-polarised): 88 s on 16 vCPUs (AMD EPYC).", "r²SCAN+SOC single point with density of states (20 atoms, 54 k-points, 432-point k-mesh for the density of states): 38 min on 16 vCPUs (AMD EPYC).", "Together these used 16 vCPU-hours."]}}